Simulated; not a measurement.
{"formula": "BaPb2(BO3)2", "space_group": "P-3", "property": "refractive index and optical absorption", "method": {"name": "r²SCAN+rVV10 by independent particles, moved to HSE06's gap, without excitons, local fields, phonons or spin–orbit coupling", "program": "dft", "known_error": "In our tests on 54 crystals with direct gaps over 1.2 eV, it missed the refractive index measured below the gap by 3% on average, while Abbe numbers were about a quarter too high, and absorption near the edge was often only half the measured."}, "notes": ["Local fields would lower the index and the absorption most for light polarised perpendicular to its layers. In our tests on four layered semiconductors, that index less the one within the layers was 0.2 to 0.6 too high, so a large birefringence may be half the real one, and a small one many times too small or of the wrong sign. If p, d or f levels of Pb form a band edge, spin–orbit coupling mixes them, which can brighten a weak or forbidden transition, though not one that parity forbids.", "Coordinates of k are in the reciprocal axes of the conventional cell.", "The remaining notes are on the crystal's structure and ground state.", "The gap in r²SCAN+rVV10 is typically 20 to 30% too narrow, by our tests."], "values": {"refractive_index_at_long_wavelengths": 1.84, "electronic_permittivity": 3.39, "refractive_index_at_589_nm": 1.89, "refractive_index_at_589_nm_by_polarisation": {"across c": 1.91, "along c": 1.84}, "birefringence_at_long_wavelengths": 0.056, "birefringence_at_589_nm": 0.064, "abbe_number": 25, "onset_of_direct_absorption_at_1_per_μm_eV": 4.43, "onset_above_band_gap_eV": 0.17, "onset_of_direct_absorption_at_10_per_μm_eV": 4.63, "direct_absorption_at_589_nm_per_μm": 0, "efficiency_of_an_ideal_solar_cell_0.5_μm_thick_by_direct_absorption_percent": 0.0}, "structure": {"cell": {"a": 5.176, "c": 8.523}, "sites": [["Ba", "1a", 0, 0, 0], ["Pb", "2d", "1/3", "2/3", 0.349], ["B", "2d", "1/3", "2/3", 0.7925], ["O", "6g", 0.0517, 0.4194, 0.7964]], "relaxed_in": "r²SCAN+rVV10", "starting_structure": "a calculated one from the Alexandria database"}, "ground_state": {"method": "r²SCAN+rVV10", "program": "dft", "energy_above_hull_meV_per_atom": 44, "magnetic_order": "none"}, "notes_on_the_results": {"notes": ["Every transition is moved up by 0.85 eV, which makes the least direct gap 4.43 eV, as in HSE06. The band gap in HSE06 is 4.26 eV, and without phonons nothing is absorbed between the two.", "The transition across r²SCAN+rVV10's least direct gap, at a point near k = (0.48, −0.47, 0.35), is weak: its Kane energy 2|p|²/m is 0.13 eV, as a mean over polarisations (0.16 across c and 0.06 along c). The first transition at that point whose mean Kane energy is 1 eV or more lies 0.73 eV higher.", "Up to 11 eV, the mean ε₂, smoothed by 0.1 eV, has peaks of 4.4 at 6.4 eV and 3.3 at 8.0 eV.", "The onsets share the error of HSE06's gap. In our tests on crystals other than halides to which it gave 4 to 6 eV, HSE06 missed 14 measured band gaps by 0.4 eV on average, nearly always too narrow, and 28 edges of absorption by as much, either way."]}, "run_times": {"this_property": ["HSE06 single point with band energies (11 atoms, 36 k-points, bands at 5 k-points): 8 s on 16 vCPUs (AMD EPYC).", "r²SCAN+rVV10 single point with independent-particle optics (11 atoms, 150 k-points, 75-point k-mesh for the optics, 85 bands, k·p interpolation between the k-points): 20 s on 4 vCPUs (AMD EPYC).", "r²SCAN+rVV10 single point with independent-particle optics (11 atoms, 150 k-points, 1 k-point for the optics, 27 empty bands): 11 s on 4 vCPUs (AMD EPYC).", "Together these used 4.2 vCPU-minutes."]}}